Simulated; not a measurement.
{"formula": "AuSeCl7", "space_group": "P2_1/c", "property": "relaxed structure and formation energy", "method": {"name": "r²SCAN+rVV10", "program": "dft", "known_error": "On crystals of molecules or chains in our tests, it missed measured formation enthalpies by 0.07 eV per atom and volumes by 3% on average. Its competing phases and elements may have used any of our builds. Put on one zero, their energies agreed within 0.13 meV per atom in nine of ten, but about one magnetic run in fifty ended in another state."}, "notes": ["A learned potential took the relaxation's first steps, and DFT finished it. No distortion of lower symmetry was looked for, except any that an order of spins or orbitals brings, so the crystal may be unstable against one.", "The values with spin–orbit coupling rest on a further run, with no atom moved. All the others leave it out.", "The hull is built from a list of measured and predicted phases of these elements, in the same method. Most of those were relaxed by a learned potential and then loosely by DFT, which in a few left the potential's cell as it was.", "In our tests the cohesive energies of 22 transition metals missed by 0.4 eV per atom on average, and a compound carries its elements' errors in proportion.", "The cohesive energy is relative to free atoms, and not to free molecules.", "A label such as Cl1 counts that element's sites, in the structure's order.", "The formation energy is relative to fcc Au, trigonal Se and Cl₂ molecules."], "caution": "Some of these results are doubtful; see the notes after them.", "structure": {"cell": {"a": 8.317, "b": 9.969, "c": 12.173, "beta": 108.53}, "sites": [["Au", "4e", 0.2225, 0.0799, 0.0538], ["Se", "4e", 0.243, 0.7053, 0.9971], ["Cl", "4e", 0.0634, 0.248, 0.4465], ["Cl", "4e", 0.1069, 0.5887, 0.8458], ["Cl", "4e", 0.18, 0.5402, 0.3831], ["Cl", "4e", 0.2701, 0.2014, 0.2198], ["Cl", "4e", 0.2849, 0.552, 0.1303], ["Cl", "4e", 0.3854, 0.5905, 0.6605], ["Cl", "4e", 0.4901, 0.692, 0.9705]], "relaxed_in": "r²SCAN+rVV10", "before_relaxation": {"source": "a measured one from the Crystallography Open Database", "space_group": "P2_1/c", "cell": {"a": 8.484, "b": 10.184, "c": 12.135, "beta": 108.37}, "sites": [["Au", "4e", 0.2221, 0.0835, 0.0479], ["Se", "4e", 0.2395, 0.7044, 0.9966], ["Cl", "4e", 0.0655, 0.2499, 0.4399], ["Cl", "4e", 0.1055, 0.5915, 0.8515], ["Cl", "4e", 0.1699, 0.5385, 0.3806], ["Cl", "4e", 0.2744, 0.207, 0.2108], ["Cl", "4e", 0.2868, 0.5577, 0.1276], ["Cl", "4e", 0.3829, 0.5805, 0.6557], ["Cl", "4e", 0.4722, 0.6953, 0.965]]}}, "values": {"formation_energy_eV_per_atom": -0.507, "energy_above_hull_meV_per_atom": 0, "cohesive_energy_eV_per_atom": 2.25, "band_gap_eV": 1.94, "gap_is_direct": true, "least_direct_gap_eV": 1.94, "density_g_per_cm3": 3.64, "volume_Å3_per_atom": 26.58, "magnetic_order": "none", "formation_energy_with_spin_orbit_eV_per_atom": -0.513, "band_gap_with_spin_orbit_eV": 1.94, "least_direct_gap_with_spin_orbit_eV": 1.94, "dimensions_of_bonding": 0, "is_polar": false, "nearest_neighbours_Å": {"Se–Cl": 2.17, "Au–Cl": 2.28}, "neighbours": {"Au": "4 Cl (1 at 2.28, 2 at 2.30 and 1 at 2.33 Å) [AuCl₄ square]", "Se": "3 Cl (2 at 2.17 and 1 at 2.18 Å) [SeCl₃ trigonal pyramid]", "Cl1, Cl3, Cl4 and Cl6": "1 Au at 2.28 to 2.33 Å", "Cl2, Cl5 and Cl7": "1 Se at 2.17 to 2.18 Å"}, "shortest_distances_of_other_pairs_Å": {"Au–Au": 3.86}, "lowest_mixture_of_other_formulas": [{"formula": "SeCl4", "space_group": "C2/c", "share_of_atoms": 0.556, "formation_energy_eV_per_atom": -0.523, "structure_is_from": "the Materials Project"}, {"formula": "AuCl3", "space_group": "P2_1/c", "share_of_atoms": 0.444, "formation_energy_eV_per_atom": -0.454, "structure_is_from": "the Materials Project"}], "energy_above_that_mixture_meV_per_atom": -15}, "measured": ["Measured at an unlisted temperature: a = 8.484 Å, b = 10.184 Å, c = 12.135 Å and β = 108.37° (Acta Crystallographica C 43, 607, 1987; COD 2018867). The relaxed volume is 3.8% smaller. In the measured cell, the relaxed fractional coordinates put every atom within 0.15 Å of its measured place. One Se atom's 3 nearest Cl in the measured crystal lie at a mean of 2.12 Å, and in the relaxed one the same atoms lie at a mean of 2.18 Å. Either the calculation or the measurement may be at fault, since published coordinates are often much less sure than the cell.", "Measured: volume 27.64 Å³/atom (diffraction)."], "notes_on_the_results": {"notes": ["The strongest bonds, judged by their lengths, form separate AuCl₄ and SeCl₃ groups, and the shortest contact between those is Se–Cl at 2.83 Å.", "Learned potentials relaxed some other structures of this formula and put them higher, and DFT didn't calculate them, so one may still be lower.", "No moments survive from a start with parallel spins.", "The band gap is direct, at Γ.", "In our tests on crystals of molecules, so narrow a gap in r²SCAN+rVV10 was typically 25 to 40% narrower than HSE06's."]}, "run_times": {"relaxation_and_ground_state": ["The learned potential PET-MAD, first guess at the structure, which DFT may not use (36 atoms): 13 s on 4 vCPUs (AMD EPYC).", "r²SCAN+rVV10 single point (36 atoms, 12 k-points, spin-polarised): 26 s on 16 vCPUs (Intel Xeon).", "r²SCAN+rVV10 single point (36 atoms, 6 k-points): 24 s on 4 vCPUs (Intel Xeon 6975P-C).", "r²SCAN+rVV10 relaxation, 2 runs (36 atoms): 27 s (12 k-points, 8 steps) and 48 s (54 k-points, 2 steps) on 16 vCPUs.", "r²SCAN+rVV10 single point with band energies (36 atoms, 12 k-points, bands at 49 k-points): 50 s on 16 vCPUs (Intel Xeon).", "r²SCAN+rVV10 single point with band energies (36 atoms, 12 k-points, bands at 21 k-points): 45 s on 4 vCPUs (AMD EPYC 9R45).", "r²SCAN+rVV10+SOC single point with band energies (36 atoms, 6 k-points, bands at 14 k-points): 41 s on 16 vCPUs (Intel Xeon 6975P-C).", "Together these used 57 vCPU-minutes."]}}